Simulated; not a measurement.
{"formula": "BaZrO3", "space_group": "Pm-3m", "property": "the optical frequencies, with the atoms that move in each", "method": {"name": "lattice dynamics at Γ, starting from the crystal as relaxed in rev-vdW-DF2", "program": "VASP 6.6.1", "run_in": "rev-vdW-DF2", "as_run": ["VASP calculated the vibrations at Γ from displacements in rev-vdW-DF2, for the relaxed crystal."], "in_general": "The harmonic frequencies at the zone centre of the primitive cell are calculated in the ground state's own method and magnetic order, for a metal or an insulator. They leave out the longitudinal shift, anharmonicity and the rest of the zone, so they can't show that a crystal is stable. Against 15 or more crystals' measurements, r²SCAN's and HSE06's highest frequency was typically 2 or 3% off, more if soft. Our DFT code gives the force constants, or VASP the forces on displaced atoms, from which our own scripts take them. The scripts impose the crystal's symmetry and the acoustic sum rule, and find the modes."}, "notes": ["VASP calculated the vibrations at Γ from displacements in rev-vdW-DF2, for the relaxed crystal."], "values": {"lowest_optical_vibration_at_Γ_in_cm⁻¹": 100, "highest_vibration_at_Γ_without_the_longitudinal_shift_in_cm⁻¹": 500}, "structure": {"cell": {"a": 4.205}, "sites": [["Ba", "1a", 0, 0, 0], ["Zr", "1b", 0.5, 0.5, 0.5], ["O", "3c", 0, 0.5, 0.5]], "relaxed_in": "rev-vdW-DF2", "starting_structure": "a measured one from the Crystallography Open Database"}, "notes_on_the_results": {"notes": ["Optical vibrations at Γ in cm⁻¹, each with the element that has the largest share of its kinetic energy: 100 (×3, 45% O), 186 (×3, 100% O), 192 (×3, 54% Zr), 500 (×3, 98% O). In a polar crystal these are the transverse frequencies.", "Each element's frequency in cm⁻¹, if one of its atoms moved in every primitive cell, all in step, with the other atoms held, as a root mean square over sites and directions: Ba 84, Zr 158 and O 316. The root mean square of all the frequencies at Γ, with the three acoustic ones as zero, is 257 cm⁻¹."]}, "run_times": {"this_calculation": ["VASP, rev-vdW-DF2 forces in one displaced cell for Γ phonons, 8 runs (5 atoms, 128 k-points): 20 to 65 s each on 16 vCPUs, summing to 5.3 min."]}}